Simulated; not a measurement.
{"formula": "MgTi4O8", "space_group": "F-43m", "property": "refractive index and optical absorption", "method": {"name": "r²SCAN+U by independent particles, moved to HSE06's gap, without excitons, local fields, phonons or spin–orbit coupling", "program": "dft", "known_error": "We have no test on magnets, and in our tests on 54 other crystals with direct gaps over 1.2 eV, it missed the refractive index measured below the gap by 3% on average."}, "notes": ["In a magnet one shift for all transitions is crude, and those within an ion's own shell, which colour many such crystals, are missing. Its magnetic order, with its orbitals, has less symmetry than the given structure, and so adds to any difference between polarisations. Domains, or warmth, would average that part out.", "HSE06 can hold up moments and open a false gap in a compound that is really a metal, as many with one d electron or a mixed valence are.", "The onsets share the error of HSE06's gap. In our tests on seven magnetic oxides of Ti or V, HSE06's gap was 0.9 to 2.2 eV wider than the measured one.", "The remaining notes are on the crystal's structure and ground state.", "r²SCAN+U can choose the wrong magnetic order, or give one to a crystal that really has none.", "A U can give moments to a compound with one d electron that really has none, as it does the metal SrVO₃, and VO₂, whose ions really pair."], "caution": "Some of these results are doubtful; see the notes after them.", "values": {"refractive_index_at_long_wavelengths": 2.52, "electronic_permittivity": 6.38, "refractive_index_at_589_nm": 1.76, "abbe_number": null, "onset_of_direct_absorption_at_1_per_μm_eV": 1.4, "onset_above_band_gap_eV": 0.27, "onset_of_direct_absorption_at_10_per_μm_eV": 1.43, "direct_absorption_at_589_nm_per_μm": 20, "efficiency_of_an_ideal_solar_cell_0.5_μm_thick_by_direct_absorption_percent": 24.5}, "structure": {"cell": {"a": 8.482}, "sites": [["Mg", "4a", 0, 0, 0], ["Ti", "16e", 0.3782, 0.3782, 0.3782], ["O", "16e", 0.1364, 0.1364, 0.1364], ["O", "16e", 0.6094, 0.6094, 0.6094]], "relaxed_in": "r²SCAN+U (U = 1.4 eV on Ti)", "starting_structure": "a calculated one from the Materials Project"}, "ground_state": {"method": "r²SCAN+U", "program": "dft", "energy_above_hull_meV_per_atom": 80, "magnetic_order": "antiferromagnetic"}, "notes_on_the_results": {"notes": ["Every transition is moved up by 0.61 eV, which makes the least direct gap 1.40 eV, as in HSE06. The band gap in HSE06 is 1.13 eV, and without phonons nothing is absorbed between the two.", "The transition across r²SCAN+U's least direct gap is weak: its Kane energy 2|p|²/m is 0.11 eV, as a mean over polarisations. No transition at that point up to 3.0 eV higher has a mean Kane energy of 1 eV. But absorption is strong just above that gap, so the transition across the least direct gap doesn't describe the edge.", "The polarisations' onsets lie close together: their spread, from where one reaches 1 per μm to where all do, is 0.01 eV.", "Up to 8 eV, the mean ε₂, smoothed, has peaks of 8.6 at 1.7 eV and 4.3 at 5.4 eV.", "Light of 589 nm lies above the direct gap, so the index there is the real part of a complex one, which we haven't tested and which can change fast with the wavelength. The mean index doesn't rise from 656 nm to 486, where it is 1.89 and 1.56, so it has no Abbe number.", "Sunlight (AM1.5G) offers 43.2 mA/cm² above the band gap of 1.13 eV, of which a film 500 nm thick on a mirror, with no reflection at its front, absorbs 32.0 by direct transitions. With only the radiative loss of a perfect absorber with that gap, a film's efficiency would be 24.5%.", "The order of its spins splits polarisations that the given structure makes alike, so the spread of the onsets is unsure, and the birefringence may owe something to that order.", "The remaining notes are on the crystal's structure and ground state.", "In its magnetic order, a distortion strains the crystal by up to 0.8% and shifts atoms by up to 0.09 Å, which is averaged out in the structure that is given."]}, "run_times": {"this_property": ["HSE06 single point with band energies (26 atoms, 24 k-points, bands at 5 k-points, spin-polarised): 2.5 min on 16 vCPUs (AMD EPYC).", "r²SCAN+U single point with independent-particle optics, 2 runs (26 atoms, 120 k-points, spin-polarised): 3.0 min (1 k-point for the optics, 73 empty bands) and 44 min (110 empty bands) on 16 vCPUs (AMD EPYC).", "Together these used 13 vCPU-hours."]}}